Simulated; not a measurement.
{"film": "amorphous In–Ga oxide (In:Ga = 3:1)", "defect": "none", "method": "Plane-wave PAW DFT in VASP 6.6.1, with the potentials In_d, Ga_d_GW, Zn, O and H, at 450 eV, in a periodic amorphous cell of about 72 metal atoms, made self-consistent at the one k-point (¼, ¼, ¼). Each run begins with a rough one in PBEsol, which in a charged cell gives a BRMIX warning, as it starts from neutral atoms. Every run is a single point at a structure that r²SCAN relaxed in our DFT code, in a cell that a learned potential had quenched. The O K edge is the absorption of X-rays by one O's 1s electron, in the dipole approximation, as the mean of three polarisations. The cell is made self-consistent, without spin, with a whole 1s electron or half of one taken from that O and from the cell, in the meta-GGA r²SCAN or LAK. With that density held, the empty levels are found at four special k-points. A line's energy is its level, plus the cost in total energy of the whole hole in the same functional, plus one constant for each method, which puts crystalline ZnO's highest peak at 537.6 eV, the median of seven published spectra, which span 1.1 eV. Lines are Gaussians, 1 eV wide at half height, and there are no vibrations or excitations of a second electron. Everything is for 528 to 548 eV. The edge is where the cross-section first reaches 0.25 Mb, the mean energy is weighted by it, and a peak is a maximum that stands out by 3% of the highest. An initial-state shift is the depth of r²SCAN's 1s level with no hole, less the mean in the perfect cell. The O were drawn at random. In, Ga and Zn count as bonded to O within 2.65, 2.35 and 2.5 Å, and to H within 2.45, 2.2 and 2.25, and H to O within 1.3.", "film's_making": "The film is modelled by 8 cubic, periodic and stoichiometric cells of 180 atoms, with no surface and no hydrogen of their own. A learned potential cooled each from a melt, at 10 K/ps from 1,900 to 700 K, at no pressure. r²SCAN relaxed the cells to zero pressure, though a cube keeps a shear stress of about 1 GPa, and aged them: it put a vacancy (neutral, and +2) or a proton at each O, or a hydride beside each metal atom, relaxed, undid that and relaxed again, and kept any form that was over 0.04 eV lower with no O–O or metal–metal bond. A wider search can still find lower ones. A sputtered or ALD film isn't made so, and its structure may differ.", "known_errors": "At three sites in r²SCAN with a whole hole, a 3×3×3 mesh in place of the four k-points changed the cross-section by 1% on average, and moved the edge and peaks by at most 0.1 eV, though a faint peak can come or go. No larger cell was tried, and no second code has repeated a spectrum.", "lab_check": "Six measured peaks of crystalline β-Ga₂O₃, In₂O₃ and Mg(OH)₂ were compared with our nearest ones. On the scale that we had fixed beforehand, from the highest peaks of ZnO and MgO, r²SCAN's with a whole hole were 1.0 eV off on average, or 30% of the peaks' spacing, which misses our bar of 15%. That matched different peaks of MgO, so after seeing the spectra we set the scale here on ZnO alone. On it the miss is 0.5 eV (15%) with a whole hole in either functional, which is no fresh test. Half a hole does as well on the oxides, but gives no separate first peak in the hydroxide. The heights weren't checked, and we found no measured spectrum of a film like these or of a defect.", "series": "O K edges: perfect cells of amorphous In–Ga oxide (In:Ga = 3:1)", "cell": {"name": "cell 2", "atoms": "In54 Ga18 O108", "side_Å": 13.36, "film's_density_g/cm³": 6.51}, "atoms": [{"O": "atom 176", "neighbours_(and_how_many_O_each_metal_has)": "In at 2.08 Å (5 O), In at 2.08 Å (5 O), In at 2.13 Å (6 O)", "initial-state_shift_in_r²SCAN_eV": 0.17, "cross-section_in_Mb_at_every_0.5_eV_from_528_eV": {"r²SCAN, whole hole": "0.00 0.00 0.00 0.00 0.00 0.03 0.12 0.38 0.78 1.04 1.09 0.94 0.71 0.57 0.54 0.53 0.50 0.48 0.49 0.50 0.52 0.58 0.61 0.63 0.62 0.54 0.45 0.38 0.36 0.37 0.42 0.48 0.48 0.43 0.40 0.41 0.41 0.39 0.35 0.33 0.32"}, "peaks_in_eV_(and_Mb)": {"r²SCAN, whole hole": "532.8 (1.09), 539.6 (0.64), 543.7 (0.49)", "r²SCAN, half a hole": "533.2 (1.16), 539.4 (0.76), 543.4 (0.56)", "LAK, whole hole": "532.8 (1.05), 539.6 (0.58), 543.7 (0.49)"}, "edge_eV": {"r²SCAN, whole hole": 531.3, "r²SCAN, half a hole": 531.11, "LAK, whole hole": 531.25}, "mean_energy_eV": {"r²SCAN, whole hole": 538.4, "r²SCAN, half a hole": 538.43, "LAK, whole hole": 538.39}}, {"O": "atom 100", "neighbours_(and_how_many_O_each_metal_has)": "Ga at 1.89 Å (4 O), In at 2.29 Å (5 O), In at 2.34 Å (5 O), In at 2.36 Å (6 O)", "initial-state_shift_in_r²SCAN_eV": 0.17, "cross-section_in_Mb_at_every_0.5_eV_from_528_eV": {"r²SCAN, whole hole": "0.00 0.00 0.00 0.00 0.00 0.01 0.04 0.14 0.38 0.75 1.06 1.16 1.05 0.87 0.67 0.61 0.62 0.65 0.75 0.81 0.74 0.67 0.66 0.67 0.61 0.51 0.47 0.43 0.36 0.31 0.28 0.28 0.27 0.26 0.25 0.25 0.27 0.31 0.33 0.34 0.36"}, "peaks_in_eV_(and_Mb)": {"r²SCAN, whole hole": "533.4 (1.16), 537.4 (0.81)", "r²SCAN, half a hole": "533.5 (1.12), 537.4 (0.97), 539.1 (0.92)", "LAK, whole hole": "533.4 (1.14), 537.4 (0.76), 539.5 (0.65)"}, "edge_eV": {"r²SCAN, whole hole": 531.77, "r²SCAN, half a hole": 531.63, "LAK, whole hole": 531.7}, "mean_energy_eV": {"r²SCAN, whole hole": 538.05, "r²SCAN, half a hole": 538.26, "LAK, whole hole": 538.02}}, {"O": "atom 88", "neighbours_(and_how_many_O_each_metal_has)": "Ga at 1.86 Å (4 O), Ga at 1.88 Å (4 O), In at 2.43 Å (6 O)", "initial-state_shift_in_r²SCAN_eV": 0.22, "cross-section_in_Mb_at_every_0.5_eV_from_528_eV": {"r²SCAN, whole hole": "0.00 0.00 0.00 0.00 0.00 0.01 0.04 0.12 0.30 0.57 0.86 1.06 1.12 1.12 0.90 0.72 0.71 0.68 0.67 0.64 0.58 0.59 0.64 0.62 0.55 0.51 0.47 0.41 0.37 0.37 0.38 0.39 0.36 0.32 0.29 0.28 0.31 0.34 0.35 0.38 0.41"}, "peaks_in_eV_(and_Mb)": {"r²SCAN, whole hole": "534.2 (1.14), 539.1 (0.65)", "r²SCAN, half a hole": "534.7 (1.23), 538.8 (0.82)", "LAK, whole hole": "534.2 (1.13), 539.1 (0.61)"}, "edge_eV": {"r²SCAN, whole hole": 531.88, "r²SCAN, half a hole": 531.89, "LAK, whole hole": 531.86}, "mean_energy_eV": {"r²SCAN, whole hole": 538.3, "r²SCAN, half a hole": 538.57, "LAK, whole hole": 538.27}}, {"O": "atom 97", "neighbours_(and_how_many_O_each_metal_has)": "In at 2.07 Å (6 O), In at 2.15 Å (6 O), In at 2.26 Å (6 O)", "initial-state_shift_in_r²SCAN_eV": -0.49, "cross-section_in_Mb_at_every_0.5_eV_from_528_eV": {"r²SCAN, whole hole": "0.00 0.00 0.00 0.01 0.04 0.10 0.21 0.43 0.70 0.89 0.98 0.90 0.72 0.56 0.48 0.45 0.48 0.61 0.76 0.86 0.83 0.81 0.81 0.68 0.54 0.43 0.35 0.31 0.26 0.25 0.26 0.32 0.38 0.41 0.37 0.32 0.29 0.31 0.32 0.32 0.32"}, "peaks_in_eV_(and_Mb)": {"r²SCAN, whole hole": "533.0 (0.98), 537.6 (0.87), 544.4 (0.41)", "r²SCAN, half a hole": "533.0 (1.02), 538.6 (1.05), 544.1 (0.48)", "LAK, whole hole": "533.0 (0.92), 537.6 (0.85), 544.4 (0.40)"}, "edge_eV": {"r²SCAN, whole hole": 531.11, "r²SCAN, half a hole": 530.93, "LAK, whole hole": 531.1}, "mean_energy_eV": {"r²SCAN, whole hole": 538.02, "r²SCAN, half a hole": 538.12, "LAK, whole hole": 538.05}}, {"O": "atom 87", "neighbours_(and_how_many_O_each_metal_has)": "Ga at 1.85 Å (4 O), In at 2.12 Å (4 O), In at 2.17 Å (6 O)", "initial-state_shift_in_r²SCAN_eV": 0.28, "cross-section_in_Mb_at_every_0.5_eV_from_528_eV": {"r²SCAN, whole hole": "0.00 0.00 0.00 0.00 0.00 0.00 0.03 0.11 0.28 0.58 0.92 1.07 0.98 0.84 0.82 0.88 0.88 0.83 0.79 0.75 0.68 0.59 0.54 0.55 0.58 0.58 0.51 0.43 0.34 0.27 0.24 0.23 0.20 0.21 0.24 0.25 0.26 0.27 0.28 0.29 0.32"}, "peaks_in_eV_(and_Mb)": {"r²SCAN, whole hole": "533.5 (1.08), 535.8 (0.89), 540.2 (0.58)", "r²SCAN, half a hole": "533.6 (0.92), 535.8 (1.01), 537.5 (1.01), 539.9 (0.80)", "LAK, whole hole": "533.4 (1.06), 535.4 (0.89), 540.1 (0.57)"}, "edge_eV": {"r²SCAN, whole hole": 531.93, "r²SCAN, half a hole": 531.87, "LAK, whole hole": 531.87}, "mean_energy_eV": {"r²SCAN, whole hole": 537.93, "r²SCAN, half a hole": 538.22, "LAK, whole hole": 537.87}}, {"O": "atom 76", "neighbours_(and_how_many_O_each_metal_has)": "Ga at 1.81 Å (4 O), Ga at 1.99 Å (5 O), In at 2.10 Å (6 O)", "initial-state_shift_in_r²SCAN_eV": 0.01, "cross-section_in_Mb_at_every_0.5_eV_from_528_eV": {"r²SCAN, whole hole": "0.00 0.00 0.00 0.00 0.00 0.01 0.04 0.09 0.20 0.39 0.63 0.82 0.85 0.91 0.92 0.80 0.73 0.67 0.62 0.71 0.78 0.74 0.71 0.75 0.79 0.77 0.70 0.60 0.52 0.45 0.39 0.35 0.33 0.31 0.27 0.23 0.20 0.21 0.24 0.29 0.35"}, "peaks_in_eV_(and_Mb)": {"r²SCAN, whole hole": "534.8 (0.93), 538.0 (0.78), 540.1 (0.79)", "r²SCAN, half a hole": "535.0 (0.92), 537.7 (0.88), 540.3 (0.99)", "LAK, whole hole": "534.8 (0.90), 538.0 (0.72), 540.0 (0.75)"}, "edge_eV": {"r²SCAN, whole hole": 532.15, "r²SCAN, half a hole": 532.13, "LAK, whole hole": 532.09}, "mean_energy_eV": {"r²SCAN, whole hole": 538.53, "r²SCAN, half a hole": 538.91, "LAK, whole hole": 538.49}}, {"O": "atom 165", "neighbours_(and_how_many_O_each_metal_has)": "Ga at 1.87 Å (4 O), Ga at 2.05 Å (5 O), In at 2.10 Å (5 O)", "initial-state_shift_in_r²SCAN_eV": 0.07, "cross-section_in_Mb_at_every_0.5_eV_from_528_eV": {"r²SCAN, whole hole": "0.00 0.00 0.00 0.00 0.00 0.01 0.04 0.11 0.22 0.35 0.53 0.76 0.99 1.07 1.08 1.06 0.97 0.92 0.84 0.72 0.65 0.68 0.70 0.62 0.51 0.44 0.37 0.33 0.34 0.39 0.40 0.39 0.40 0.37 0.33 0.31 0.30 0.30 0.31 0.32 0.34"}, "peaks_in_eV_(and_Mb)": {"r²SCAN, whole hole": "535.1 (1.08), 538.8 (0.70), 544.0 (0.40)", "r²SCAN, half a hole": "535.1 (1.20), 538.6 (0.99), 543.7 (0.49)", "LAK, whole hole": "534.6 (1.12), 538.9 (0.67), 542.9 (0.40)"}, "edge_eV": {"r²SCAN, whole hole": 532.13, "r²SCAN, half a hole": 532.19, "LAK, whole hole": 532.15}, "mean_energy_eV": {"r²SCAN, whole hole": 538.39, "r²SCAN, half a hole": 538.74, "LAK, whole hole": 538.37}}, {"O": "atom 99", "neighbours_(and_how_many_O_each_metal_has)": "In at 2.00 Å (5 O), In at 2.07 Å (5 O), In at 2.10 Å (6 O)", "initial-state_shift_in_r²SCAN_eV": -0.29, "cross-section_in_Mb_at_every_0.5_eV_from_528_eV": {"r²SCAN, whole hole": "0.00 0.00 0.00 0.00 0.01 0.02 0.07 0.17 0.34 0.69 1.02 1.00 0.78 0.58 0.51 0.58 0.71 0.81 0.86 0.92 0.87 0.75 0.69 0.67 0.57 0.45 0.38 0.35 0.29 0.22 0.19 0.18 0.18 0.20 0.25 0.28 0.28 0.28 0.31 0.34 0.38"}, "peaks_in_eV_(and_Mb)": {"r²SCAN, whole hole": "533.2 (1.05), 537.6 (0.92)", "r²SCAN, half a hole": "533.4 (1.02), 537.7 (1.09)", "LAK, whole hole": "533.2 (1.05), 537.6 (0.87)"}, "edge_eV": {"r²SCAN, whole hole": 531.78, "r²SCAN, half a hole": 531.78, "LAK, whole hole": 531.74}, "mean_energy_eV": {"r²SCAN, whole hole": 538.01, "r²SCAN, half a hole": 538.25, "LAK, whole hole": 537.96}}], "mean_spectrum_of_those_atoms": {"cross-section_in_Mb_at_every_0.5_eV_from_528_eV": {"r²SCAN, whole hole": "0.00 0.00 0.00 0.00 0.01 0.02 0.07 0.19 0.40 0.66 0.89 0.96 0.90 0.81 0.74 0.70 0.70 0.71 0.72 0.74 0.71 0.68 0.67 0.65 0.60 0.53 0.46 0.40 0.35 0.33 0.32 0.33 0.33 0.31 0.30 0.29 0.29 0.30 0.31 0.33 0.35", "r²SCAN, half a hole": "0.00 0.00 0.00 0.01 0.02 0.05 0.12 0.23 0.40 0.61 0.82 0.92 0.90 0.88 0.86 0.82 0.79 0.81 0.88 0.90 0.89 0.88 0.88 0.84 0.77 0.70 0.62 0.53 0.46 0.41 0.40 0.40 0.39 0.37 0.35 0.34 0.34 0.34 0.35 0.37 0.39", "LAK, whole hole": "0.00 0.00 0.00 0.00 0.01 0.03 0.08 0.21 0.41 0.67 0.88 0.95 0.89 0.81 0.74 0.70 0.68 0.68 0.68 0.70 0.68 0.65 0.64 0.62 0.57 0.51 0.45 0.40 0.35 0.33 0.32 0.32 0.32 0.31 0.30 0.29 0.29 0.30 0.31 0.32 0.34"}, "peaks_in_eV_(and_Mb)": {"r²SCAN, whole hole": "533.4 (0.96), 537.4 (0.74)", "r²SCAN, half a hole": "533.6 (0.92), 537.4 (0.90)", "LAK, whole hole": "533.4 (0.95)"}, "edge_eV": {"r²SCAN, whole hole": 531.65, "r²SCAN, half a hole": 531.56, "LAK, whole hole": 531.62}, "mean_energy_eV": {"r²SCAN, whole hole": 538.21, "r²SCAN, half a hole": 538.44, "LAK, whole hole": 538.18}}, "run_times": ["r²SCAN ground state, with core levels and field gradients, in VASP (180 atoms): 739 s on 16 vCPUs (AMD EPYC).", "r²SCAN single point with a core hole, and its absorption at that density, in VASP, 8 runs (180 atoms): 2,008 to 3,255 s each on 16 vCPUs (AMD EPYC, Intel Xeon).", "r²SCAN single point with half a core hole, and its absorption at that density, in VASP, 8 runs (180 atoms): 1,812 to 3,140 s each on 16 vCPUs (AMD EPYC, Intel Xeon).", "LAK single point with a core hole, and its absorption at that density, in VASP, 8 runs (180 atoms): 2,462 to 4,524 s each on 16 vCPUs (AMD EPYC, Intel Xeon).", "LAK ground state, with core levels and field gradients, in VASP (180 atoms): 1,140 s on 16 vCPUs (AMD EPYC)."]}